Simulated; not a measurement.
{"material": "amorphous SiO₂/largely crystalline HfO₂ with an oxide layer of 75% Lu and 25% Al", "family": "dipole layers between amorphous silica and largely crystalline hafnia", "design": {"dopant": "Al", "codopant": "Lu", "share": 75}, "added_cations_1e14_per_cm2": {"Al": 1.81, "Lu": 5.44}, "method": "Learned potentials made this structure. NEP89 quenched the two films, and PET-MAD relaxed them, and then, with every mass set to 25 u, melted the middle of the stack at 5000 K, held it at 3200 K for 4.5 ps, cooled it to 1400 K in 9 ps and then to 100 K, and relaxed it. r²SCAN at 500 eV (PAW, Γ point, dipole correction) then relaxed it for up to 12 steps, towards 0.12 eV/Å. Atoms tagged 0 stayed where the potentials put them, and those tagged 2 moved as one body. The undoped stacks' and crystalline oxides' values were calculated beforehand in the DFT code, with the same PAW files. A threshold shift is the vacuum step of a blank, which is the same stack with a layer of HfO₂, less this stack's.", "check_against_measurements": "This method missed its check: for six elements, differences between mean shifts were 0.32 V off, where 0.25 was allowed and predicting no change gives 0.44. That supports a large change's direction, and not its size. The other quantities are unchecked. Measured with Al alone, in other stacks: +40 mV for each 10¹⁴/cm² (Suarez-Segovia et al., IEEE Electron Device Letters), and +0.12 V for 0.56 nm of its oxide (Zheng et al., IEEE Transactions on Electron Devices, 2022). No measured shift was compared for Lu.", "limits": "There is no silicon channel, gate metal or fixed charge, and the layer was put at the interface by hand. The potentials have no explicit long-range electrostatics. PET-MAD's energies favour large dipoles more than r²SCAN's do, so it probably exaggerates differences between layers. The slab's free faces can set its gap. The melt's height is fixed by an assumed volume for each oxide, which the added thickness mostly repeats.", "note": "This is one small glass. Its step scatters from glass to glass by 0.6 to 1.2 V, depending on the layer, so only the mean of many is a prediction. A state's shares are as the DFT code divides it among the atoms, and another division would give other shares.", "zero_of_the_shifts": "The blank only adds HfO₂ to HfO₂, which should shift nothing, yet its vacuum step lies 0.26 ± 0.05 V from that of the stack with no layer, for an unknown cause. So the zero of these shifts is unsure by about that much, and those from the blank were mostly more negative than the measured ones. This layer's mean shift is negative from the blank and positive from the stack with no layer, so the calculation doesn't show which way it moves a threshold.", "threshold_shift_of_all_cells_V": {"mean": -0.116, "standard_error": 0.075, "cells": 128, "mean_from_the_stack_with_no_layer": 0.149}, "r2SCAN": {"vacuum_step_hafnia_less_silica_eV": -3.456, "slab_gap_eV": 2.081, "highest_filled_state_shares": {"O": 0.9, "Si": 0.02, "Hf": 0.0, "Lu": 0.08, "Al": 0.0}, "lowest_empty_state_shares": {"O": 0.42, "Si": 0.0, "Hf": 0.57, "Lu": 0.01, "Al": 0.0}, "threshold_shift_V": 2.074, "largest_force_left_eV_per_angstrom": 0.074, "dopants": {"Al": {"effective_coordination_number": 4.05, "oxygen_bond_angstrom": 1.77, "share_of_its_oxygens_on_Si": 0.62, "share_of_its_oxygens_on_Hf": 0.38}, "Lu": {"effective_coordination_number": 5.04, "oxygen_bond_angstrom": 2.197, "share_of_its_oxygens_on_Si": 0.54, "share_of_its_oxygens_on_Hf": 0.54}}, "Si_O_Si_bridges": 38, "oxygens_on_one_Si": 19, "O_O_bonds": 0}, "structure_from_the_learned_potentials": {"cell_angstrom": [10.5, 10.5, 29.0], "elements": "O O O O O O O O Si O Si O O O Si O Si O O Si O Si O O Si Si Si O O O Si O O O Si O Si O O O Si O O O O O O O O Si Si Si Si O Si O O O O Si O O Si O Si O Si O O O Si Si Hf O O Hf Hf O O O O Hf O O O O O Hf O Hf O O O O Hf O O Hf O Hf O Hf O O O O O O Hf O O O O Hf Hf Hf O Hf O O Hf O O O Hf O Hf O O O Hf Hf O O Hf O Hf O O O Hf O Hf O O O O Lu O O O Lu O O Lu Lu Lu Lu O O Al Al O O", "tags": "00101010110110110010100000011110010101010110100010100010111100111010101121212222121221211112112121121212221122221211212211212212212211211112121111111111111111111111", "positions_angstrom": [[5.346, 7.885, 5.615], [6.791, 5.822, 6.016], [9.777, 9.92, 12.525], [0.037, 2.566, 6.831], [5.048, 5.171, 11.455], [3.437, 4.273, 8.25], [7.021, 6.54, 12.463], [1.665, 0.792, 5.862], [7.424, 7.893, 11.313], [7.179, 2.156, 10.265], [1.586, 2.216, 6.625], [7.297, 5.241, 10.02], [1.514, 9.137, 14.541], [2.336, 8.826, 7.361], [8.209, 1.163, 9.452], [1.523, 3.338, 9.829], [7.77, 0.373, 6.463], [4.191, 5.452, 5.991], [7.24, 3.834, 12.284], [1.474, 7.513, 7.838], [2.949, 0.872, 12.094], [8.383, 5.905, 6.285], [7.542, 0.557, 8.059], [5.347, 9.317, 7.811], [9.937, 8.491, 6.075], [5.214, 8.133, 8.926], [2.143, 9.734, 6.0], [0.115, 2.383, 11.851], [7.226, 9.124, 12.361], [3.891, 8.459, 9.815], [1.032, 7.602, 14.394], [5.153, 6.782, 8.01], [8.458, 3.424, 8.15], [5.344, 1.978, 12.245], [2.932, 2.97, 9.065], [3.122, 3.442, 12.603], [5.375, 6.476, 6.413], [8.961, 7.694, 10.961], [8.534, 5.994, 7.91], [0.23, 7.284, 13.062], [9.028, 3.075, 6.652], [7.8, 1.236, 12.679], [9.716, 4.384, 10.049], [8.937, 9.77, 6.164], [9.853, 6.095, 17.853], [9.098, 7.178, 5.538], [3.725, 9.862, 5.559], [1.899, 6.135, 7.058], [8.262, 10.359, 10.42], [8.52, 4.809, 9.02], [6.603, 6.554, 14.224], [2.922, 4.879, 6.819], [5.168, 9.394, 6.182], [10.449, 7.977, 7.529], [8.286, 10.337, 12.044], [0.84, 8.941, 5.296], [6.421, 7.955, 10.045], [9.737, 1.754, 9.49], [5.76, 7.107, 17.236], [0.035, 2.957, 10.354], [6.382, 10.398, 5.75], [2.355, 1.893, 8.011], [2.508, 7.965, 10.568], [3.96, 2.451, 10.162], [6.856, 2.298, 11.87], [8.192, 1.866, 5.955], [3.776, 2.207, 11.808], [2.261, 3.598, 6.027], [1.683, 7.183, 9.378], [8.988, 4.465, 5.8], [5.631, 1.622, 16.128], [6.597, 5.079, 11.468], [3.952, 2.389, 23.279], [7.889, 9.08, 17.463], [2.663, 4.142, 23.649], [5.738, 9.137, 16.489], [1.286, 4.141, 22.179], [0.164, 9.392, 21.883], [7.944, 5.884, 21.689], [7.938, 9.386, 21.688], [0.058, 10.143, 17.233], [3.949, 9.389, 23.28], [0.849, 4.412, 16.072], [5.417, 5.89, 21.881], [5.103, 7.639, 23.7], [6.078, 4.135, 20.031], [2.69, 9.39, 21.697], [0.746, 2.54, 16.356], [2.224, 6.5, 14.736], [9.218, 2.426, 19.839], [0.144, 2.384, 18.469], [7.908, 7.638, 23.641], [6.891, 0.541, 16.398], [2.389, 1.902, 17.397], [1.286, 7.642, 22.181], [6.873, 7.423, 20.035], [2.658, 0.64, 23.651], [3.816, 9.466, 19.657], [2.403, 9.532, 18.355], [3.954, 5.889, 23.277], [5.304, 2.432, 17.521], [6.538, 4.141, 22.174], [6.664, 0.625, 20.14], [10.349, 7.642, 23.704], [5.105, 4.14, 23.702], [2.66, 7.642, 23.652], [9.408, 4.303, 20.128], [1.836, 4.152, 19.936], [9.197, 9.389, 23.272], [2.694, 5.893, 21.696], [0.167, 2.392, 21.883], [5.413, 9.392, 21.884], [7.639, 5.597, 15.104], [9.199, 2.391, 23.273], [8.771, 0.628, 17.274], [0.421, 9.414, 19.133], [5.1, 0.641, 23.704], [2.157, 2.211, 19.312], [7.907, 0.642, 23.637], [10.347, 0.64, 23.701], [5.647, 6.059, 18.965], [9.194, 2.254, 16.141], [7.91, 4.143, 23.65], [2.017, 6.608, 17.576], [6.53, 0.641, 22.172], [7.941, 2.398, 21.689], [7.52, 9.302, 19.501], [0.17, 5.892, 21.888], [10.352, 4.139, 23.703], [1.181, 0.597, 20.111], [1.284, 0.641, 22.179], [9.199, 5.888, 23.275], [4.019, 5.203, 18.277], [4.117, 7.401, 19.737], [6.533, 7.641, 22.171], [7.488, 5.475, 18.137], [8.812, 6.092, 19.57], [1.33, 1.344, 14.923], [3.898, 8.552, 16.123], [2.692, 2.387, 21.697], [2.517, 6.075, 19.443], [5.414, 2.392, 21.884], [5.734, 2.251, 19.391], [9.109, 0.215, 19.316], [3.97, 1.16, 19.669], [10.402, 7.254, 15.633], [6.205, 2.826, 15.25], [3.515, 5.442, 12.856], [6.857, 8.01, 14.972], [2.848, 6.986, 11.757], [5.079, 6.052, 14.372], [8.388, 7.156, 16.492], [1.374, 9.037, 11.091], [9.305, 8.131, 19.552], [2.409, 10.243, 16.112], [1.064, 0.786, 12.839], [3.792, 6.478, 16.242], [7.635, 3.782, 16.368], [1.351, 7.694, 20.061], [7.798, 2.357, 18.43], [0.668, 6.02, 16.666], [10.385, 8.36, 11.765], [5.509, 9.486, 18.551], [4.539, 0.464, 15.83]]}, "structure_after_r2SCAN": {"cell_angstrom": [10.5, 10.5, 29.0], "elements": "O O O O O O O O Si O Si O O O Si O Si O O Si O Si O O Si Si Si O O O Si O O O Si O Si O O O Si O O O O O O O O Si Si Si Si O Si O O O O Si O O Si O Si O Si O O O Si Si Hf O O Hf Hf O O O O Hf O O O O O Hf O Hf O O O O Hf O O Hf O Hf O Hf O O O O O O Hf O O O O Hf Hf Hf O Hf O O Hf O O O Hf O Hf O O O Hf Hf O O Hf O Hf O O O Hf O Hf O O O O Lu O O O Lu O O Lu Lu Lu Lu O O Al Al O O", "tags": "00101010110110110010100000011110010101010110100010100010111100111010101121212222121221211112112121121212221122221211212211212212212211211112121111111111111111111111", "positions_angstrom": [[5.346, 7.885, 5.615], [6.791, 5.822, 6.016], [9.762, 9.727, 12.51], [0.037, 2.566, 6.831], [5.003, 5.059, 11.298], [3.437, 4.273, 8.25], [7.016, 6.442, 12.264], [1.665, 0.792, 5.862], [7.446, 7.827, 11.196], [7.252, 2.098, 10.249], [1.586, 2.216, 6.625], [7.242, 5.196, 9.923], [1.696, 8.963, 14.138], [2.336, 8.826, 7.361], [8.277, 1.136, 9.407], [1.539, 3.364, 9.84], [7.77, 0.373, 6.463], [4.191, 5.452, 5.991], [7.213, 3.785, 12.209], [1.474, 7.513, 7.838], [3.097, 0.682, 11.88], [8.383, 5.905, 6.285], [7.542, 0.557, 8.059], [5.347, 9.317, 7.811], [9.937, 8.491, 6.075], [5.214, 8.133, 8.926], [2.143, 9.734, 6.0], [0.14, 2.229, 11.749], [7.239, 9.054, 12.238], [3.907, 8.496, 9.811], [1.146, 7.462, 14.038], [5.153, 6.782, 8.01], [8.458, 3.424, 8.15], [5.413, 1.84, 12.193], [2.932, 2.97, 9.065], [3.182, 3.252, 12.567], [5.375, 6.476, 6.413], [8.961, 7.603, 10.803], [8.534, 5.994, 7.91], [0.31, 7.068, 12.751], [9.028, 3.075, 6.652], [7.864, 1.152, 12.648], [9.69, 4.35, 10.079], [8.937, 9.77, 6.164], [10.083, 5.806, 17.389], [9.098, 7.178, 5.538], [3.725, 9.862, 5.559], [1.899, 6.135, 7.058], [8.405, 10.33, 10.374], [8.52, 4.809, 9.02], [6.675, 6.378, 13.957], [2.922, 4.879, 6.819], [5.168, 9.394, 6.182], [10.449, 7.977, 7.529], [8.326, 10.255, 11.984], [0.84, 8.941, 5.296], [6.432, 7.93, 9.977], [9.792, 1.742, 9.381], [5.945, 6.933, 16.872], [0.044, 2.922, 10.303], [6.382, 10.398, 5.75], [2.355, 1.893, 8.011], [2.538, 8.006, 10.547], [4.011, 2.438, 10.106], [6.912, 2.214, 11.837], [8.192, 1.866, 5.955], [3.862, 2.066, 11.714], [2.261, 3.598, 6.027], [1.686, 7.203, 9.394], [8.988, 4.465, 5.8], [5.859, 1.454, 15.675], [6.548, 4.976, 11.335], [4.182, 2.167, 22.826], [8.079, 8.902, 17.023], [2.894, 3.92, 23.196], [5.935, 9.0, 16.068], [1.517, 3.919, 21.726], [0.395, 9.169, 21.429], [8.175, 5.662, 21.235], [8.169, 9.164, 21.235], [0.283, 9.918, 16.796], [4.179, 9.167, 22.826], [0.945, 4.219, 15.596], [5.648, 5.668, 21.428], [5.333, 7.417, 23.247], [6.316, 3.905, 19.596], [2.921, 9.167, 21.243], [0.968, 2.358, 15.922], [2.254, 6.309, 14.53], [9.439, 2.195, 19.386], [0.367, 2.159, 18.03], [8.139, 7.416, 23.187], [7.105, 0.364, 15.962], [2.635, 1.738, 16.957], [1.516, 7.42, 21.728], [7.084, 7.229, 19.607], [2.888, 0.417, 23.197], [4.035, 9.258, 19.22], [2.63, 9.324, 17.919], [4.185, 5.667, 22.824], [5.496, 2.22, 17.085], [6.768, 3.919, 21.721], [6.915, 0.42, 19.692], [10.58, 7.42, 23.251], [5.335, 3.918, 23.248], [2.891, 7.42, 23.199], [9.652, 4.066, 19.704], [2.046, 3.922, 19.514], [9.428, 9.167, 22.818], [2.925, 5.671, 21.242], [0.397, 2.17, 21.43], [5.644, 9.169, 21.431], [7.764, 5.438, 14.765], [9.43, 2.168, 22.819], [9.004, 0.405, 16.805], [0.638, 9.192, 18.669], [5.331, 0.418, 23.25], [2.384, 1.989, 18.862], [8.138, 0.42, 23.184], [10.578, 0.418, 23.248], [5.865, 5.862, 18.554], [9.435, 2.018, 15.7], [8.141, 3.921, 23.196], [2.18, 6.387, 17.204], [6.761, 0.419, 21.718], [8.171, 2.176, 21.235], [7.738, 9.09, 19.047], [0.4, 5.67, 21.435], [10.582, 3.917, 23.25], [1.404, 0.374, 19.663], [1.514, 0.419, 21.726], [9.429, 5.666, 22.821], [4.232, 4.981, 17.894], [4.323, 7.194, 19.318], [6.764, 7.419, 21.718], [7.7, 5.276, 17.717], [9.077, 5.843, 19.094], [1.528, 1.124, 14.548], [4.097, 8.403, 15.728], [2.923, 2.165, 21.244], [2.73, 5.844, 19.024], [5.645, 2.169, 21.43], [5.971, 2.033, 18.928], [9.344, -0.007, 18.861], [4.195, 0.946, 19.237], [10.536, 7.172, 15.297], [6.479, 2.669, 14.85], [3.464, 5.302, 12.659], [6.982, 7.835, 14.648], [2.905, 7.06, 11.762], [5.156, 5.868, 14.122], [8.567, 6.961, 16.13], [1.366, 9.077, 11.046], [9.523, 7.901, 19.05], [2.636, 10.082, 15.677], [1.169, 0.517, 12.493], [3.975, 6.351, 15.933], [7.942, 3.59, 15.943], [1.561, 7.47, 19.634], [8.034, 2.155, 17.971], [0.901, 5.849, 16.148], [10.374, 8.259, 11.588], [5.724, 9.302, 18.141], [4.768, 0.301, 15.37]]}, "run_times": ["melt and quench of 2 cells with the learned potential PET-MAD, 64 runs (164 atoms): 2,341 to 5,345 s each on 4 vCPUs (AMD EPYC, Intel Xeon).", "r²SCAN relaxation, 128 runs (164 atoms): 129 to 1,800 s each on 16 vCPUs (AMD EPYC, Intel Xeon).", "HSE06 single point, 4 runs (164 atoms): 453 to 1,175 s each on 16 vCPUs (AMD EPYC, Intel Xeon)."]}